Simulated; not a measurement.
{"formula": "Y3Co2Al5", "space_group": "P4/mbm", "property": "magnetocrystalline anisotropy and orbital moments", "method": {"name": "r²SCAN with spin–orbit coupling, in the projected form, by second variation, summed by tetrahedra, without the spins' canting", "program": "dft", "known_error": "On 20 ferromagnetic metals in our tests, given their measured structures and orders, it had the measured easy direction for 16 and the anisotropy constant within a factor of two for 10, but another order can reverse its sign. r²SCAN has no unique form for spins that can tilt. On 60 random magnets with small cells, in the DFT code but with smearing, older PAW data and coarser k-meshes, the spin–orbit part in its multicollinear form, which we trust less, differed from the projected form's by a median of 21%, and had the other sign for 6."}, "notes": ["The anisotropy is for 0 K, and includes the dipolar energy. We haven't tested the orbital moments against measurements.", "An element's sites are numbered as they come in the structure.", "The remaining notes are on the crystal's structure and ground state.", "r²SCAN puts the magnetic metals Cr, Fe and Co too low in energy beside many of their compounds, so one that has been made can seem unstable, most of all where that element is among its competing phases.", "r²SCAN can give a metal moments that are too large, or that the real one lacks, and can choose the wrong order."], "values": {"anisotropy_constant_MJ_per_m3": 0.052, "anisotropy_energy_meV_per_magnetic_atom": 0.03, "easy_axis": "c", "direction_is_clear_of_the_k_point_error": true, "orbital_moments_μB": {"spins along c": {"Y2": 0.003, "Co": 0.045}, "spins along a": {"Y2": -0.003, "Co": 0.039}}}, "structure": {"cell": {"a": 9.589, "c": 4.039}, "sites": [["Y", "2a", 0, 0, 0], ["Y", "4g", 0.1767, 0.6767, 0], ["Co", "4g", 0.3842, 0.8842, 0], ["Al", "2c", 0, 0.5, 0.5], ["Al", "8j", 0.0684, 0.2313, 0.5]], "relaxed_in": "r²SCAN", "starting_structure": "a guess, made by putting other elements into another crystal's structure, and relaxing or resizing it with learned potentials"}, "ground_state": {"method": "r²SCAN", "program": "dft", "energy_above_hull_meV_per_atom": 11, "magnetic_order": "antiferromagnetic"}, "notes_on_the_results": {"notes": ["In the calculated order, spins are parallel out to 5.12 Å, and opposed in all of the Co–Co pairs at 5.44 Å and in all at 6.78 Å. The real crystal's pattern can be another.", "Spin–orbit coupling is added to the collinear state by second variation. In r²SCAN the spin moments within atomic spheres are Y2 ±0.04, Co ±0.69 μB.", "The easy axis is c. Spins at right angles to it, along a, cost 0.0299 meV per magnetic atom more, so K = 0.052 MJ/m³, to within about 0.014 from the k-points and how they are summed.", "In meV per magnetic atom, the energy along a less that along c is made of +0.0265 from spin–orbit coupling in second variation with smearing, +0.0025 from removing the smearing and +0.0009 from the dipolar fields between the atoms (without a sample's shape). Half the change in each element's spin–orbit energy is Y +0.0126, Co +0.0155, Al −0.0030. That splits what two elements cause together equally between them, and would add up to the first part if second order were exact.", "Orbital moments are means over a site's atoms, projected on orthogonalised (Löwdin) atomic orbitals, in second variation, and positive where parallel to the atom's spin.", "The dipolar part is summed over the spin density of the run without spin–orbit coupling. It leaves out each atom's field on itself, taking an atom to be all the points that lie nearest to it. With touching spheres as the atoms, it would be +0.0011 meV per magnetic atom, in place of +0.0009.", "In its projected form, r²SCAN sees the spin density only along the direction that is being tested, so a tilt of the spins away from that direction has no exchange field. Symmetry lets the spins cant when they lie along some of these directions. The projected form leaves out the energy of that canting, which can exceed the whole anisotropy, and reverse its sign.", "The finest k-mesh has 864 points. The directions' energies are summed on it by tetrahedra, which have no smearing but converge more slowly with the k-mesh. The density, the spin and orbital moments and the elements' shares have a Gaussian smearing of 0.1 eV. The PAW data and the cutoff, of 561 eV, are the defaults of the DFT code."]}, "run_times": {"this_property": ["r²SCAN single point (20 atoms, 108 k-points, spin-polarised): 44 s on 8 vCPUs (Intel Xeon).", "NumPy and SciPy, dipolar sum over the spin density: 14 s on 8 vCPUs (Intel Xeon).", "r²SCAN single point with force-theorem magnetic anisotropy, continued from the converged state (20 atoms, 108 k-points, 864-point k-mesh for the non-self-consistent bands, spin-polarised): 4.4 min on 8 vCPUs (Intel Xeon).", "Together these used 43 vCPU-minutes."]}}